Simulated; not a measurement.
{"formula": "SrAgMnCl6", "space_group": "P-31c", "property": "relaxed structure and formation energy", "method": {"name": "r²SCAN+U+rVV10 (U = 1.7 eV on Mn)", "program": "dft", "known_error": "On oxides and halides with a U in our tests, it missed measured formation enthalpies by 0.03 eV per atom and volumes by 2% on average. Its competing phases and elements may have used any of our builds. Put on one zero, their energies agreed within 0.13 meV per atom in nine of ten, but about one magnetic run in fifty ended in another state."}, "notes": ["A learned potential took the relaxation's first steps, and DFT finished it. No distortion of lower symmetry was looked for, except any that an order of spins or orbitals brings, so the crystal may be unstable against one.", "The hull is built from a list of measured and predicted phases of these elements, in the same method. Most of those were relaxed by a learned potential and then loosely by DFT, which in a few left the potential's cell as it was.", "The energies of the metals with a U, and of O₂, F₂ and Cl₂, each have a shift that is fitted to measured formation enthalpies.", "The states at the Fermi level are averaged over about 0.1 eV.", "Our list of phases has no other structure of this formula, so none was compared.", "r²SCAN+U+rVV10 can choose the wrong magnetic order, or give one to a crystal that really has none."], "caution": "Some of these results are doubtful; see the notes after them.", "structure": {"cell": {"a": 6.723, "c": 11.345}, "sites": [["Ag", "2b", 0, 0, 0], ["Sr", "2c", "1/3", "2/3", 0.25], ["Mn", "2d", "2/3", "1/3", 0.25], ["Cl", "12i", 0.0497, 0.3587, 0.6234]], "relaxed_in": "r²SCAN+U+rVV10 (U = 1.7 eV on Mn)", "before_relaxation": {"source": "a calculated one from the Alexandria database", "space_group": "P-31c", "cell": {"a": 6.813, "c": 11.572}, "sites": [["Ag", "2b", 0, 0, 0], ["Sr", "2c", "1/3", "2/3", 0.25], ["Mn", "2d", "2/3", "1/3", 0.25], ["Cl", "12i", 0.0553, 0.369, 0.6274]]}}, "values": {"formation_energy_eV_per_atom": -1.603, "energy_above_hull_meV_per_atom": 62, "band_gap_eV": 0.0, "states_at_fermi_level_per_eV_per_atom": 0.22, "unenhanced_sommerfeld_coefficient_mJ_per_K2_per_mol_of_atoms": 0.51, "density_g_per_cm3": 3.46, "volume_Å3_per_atom": 24.67, "magnetic_order": "ferromagnetic", "kind_of_order_is_decided_in_this_method": true, "net_moment_μB_per_formula_unit": 4.0, "dimensions_of_bonding": 3, "is_polar": false, "nearest_neighbours_Å": {"Mn–Cl": 2.46, "Ag–Cl": 2.66, "Sr–Cl": 2.88}, "neighbours": {"Ag": "6 Cl at 2.66 Å [AgCl₆ octahedron, angles 85 to 95°]", "Sr": "6 Cl at 2.88 Å [SrCl₆ octahedron, angles 78 to 97°]", "Mn": "6 Cl at 2.46 Å [MnCl₆ octahedron, angles 86 to 96°]", "Cl": "1 Mn at 2.46 Å, 1 Ag at 2.66 Å and 1 Sr at 2.88 Å"}, "shortest_distances_of_other_pairs_Å": {"Sr–Mn": 3.88}, "lowest_mixture_of_other_formulas": [{"formula": "SrCl2", "space_group": "Pnma", "share_of_atoms": 0.333, "formation_energy_eV_per_atom": -2.857, "structure_is_by_analogy": true}, {"formula": "Ag3Cl5", "space_group": "C2/m", "share_of_atoms": 0.296, "formation_energy_eV_per_atom": -0.551, "structure_is_by_analogy": true}, {"formula": "MnCl2", "space_group": "R-3m", "share_of_atoms": 0.222, "formation_energy_eV_per_atom": -1.635, "structure_is_from": "the Materials Project"}, {"formula": "MnCl3", "space_group": "P-1", "share_of_atoms": 0.148, "formation_energy_eV_per_atom": -1.253, "structure_is_by_analogy": true}], "energy_above_that_mixture_meV_per_atom": 62}, "notes_on_the_results": {"notes": ["Through its 6 Cl, Ag shares corners with 6 Sr and 6 Mn. Through its 6 Cl, Sr shares edges with 3 Mn, and corners with 6 Ag. Through its 6 Cl, Mn shares edges with 3 Sr, and corners with 6 Ag.", "The formation energy is relative to fcc Ag, fcc Sr (ferromagnetic in r²SCAN+rVV10, unlike the real metal; the moments lower that metal by about 8 meV per Sr atom), Mn's fitted energy and Cl₂'s fitted energy.", "The SrCl₂ in the mixture lies 9 meV per atom below a measured form, which is in space group Fm-3m (COD 1541509).", "The Mn ions lie on a symmetry axis and, by a rough count from the net moment, may have their d level partly filled, and no run started from a Jahn–Teller distortion that alternates from ion to ion. So r²SCAN+U+rVV10 could have missed a gap that needs such a distortion, or an order of the orbitals or charges.", "Occupations of the d shells' natural orbitals, out of 1 for each spin, with U = 1.7 eV on Mn: Mn, majority 1.00 × 3, 0.90 × 2 and minority 0.14 × 2, 0.04 × 3.", "The electrons with a U may settle in several states, and this is the lowest that a search found in this cell.", "It has no gap, as the valence and conduction bands overlap, by at least 0.24 eV.", "The crystal comes out as a metal with its U, which suits insulators: a U favours moments, and an order of charges or orbitals that would open a gap can be missed."]}, "run_times": {"relaxation_and_ground_state": ["The learned potential PET-OMat, first guess at the structure, which DFT may not use (18 atoms): 14 s on 4 vCPUs (AMD EPYC).", "r²SCAN+U+rVV10 single point, 8 runs (18 atoms, spin-polarised): from 21 s (18 k-points, light settings) to 99 s (32 k-points) on 4 vCPUs (Intel Xeon), summing to 7.8 min.", "r²SCAN+U+rVV10 single point, 13 runs (spin-polarised): from 10 s (36 atoms, 24 k-points, light settings) to 2.5 min (36 atoms, 108 k-points) on 16 vCPUs, summing to 9.6 min.", "r²SCAN+U+rVV10 search for the lowest filling of the orbitals, 3 runs (spin-polarised, light settings): from 49 s (18 atoms, 12 k-points) to 2.2 min (36 atoms, 4 k-points) on 4 vCPUs (Intel Xeon), summing to 3.9 min.", "r²SCAN+U+rVV10 relaxation, 4 runs (spin-polarised): from 17 s (18 atoms, 144 k-points, 5 steps) to 3.9 min (36 atoms, 54 k-points, 6 steps) on 16 vCPUs, summing to 9.4 min.", "r²SCAN+U+rVV10 single point with band energies, 5 runs (18 atoms, 320 k-points, spin-polarised): from 29 s (bands at 12 k-points) to 87 s (bands at 72 k-points) on 16 vCPUs (Intel Xeon), summing to 4.7 min.", "Together these used 7.1 vCPU-hours."]}}